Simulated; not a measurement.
{"formula": "NiPdS2", "space_group": "P-4m2", "property": "orbital make-up of the electronic states", "method": {"name": "r²SCAN, with Löwdin's projections of the states", "program": "our DFT code", "known_error": "In our tests on 61 crystals, our DFT code and VASP agreed within 0.05 eV on a centre and 1 point on a share nine times in ten, but another choice of orbitals often changes a share by 10 to 60% of itself, and typically moves a centre by 0.1 eV, or by 0.3 for an early metal's d and 0.7 for a metal's p."}, "notes": ["Our DFT code projects the states on free atoms' orbitals, made orthogonal by Löwdin's method, and our own script averages over energy, so counts and shares are approximate.", "A shell's centre is the mean energy of the middle 80% of its filled states, over all its element's atoms, and its marks are the means around their 10% and 90% points. Its count includes its share of the bonds, so a formally empty shell has one too.", "Energies are from the Fermi level, and states are counted down to −12 eV, or −17 for S 3p. A shell may have gaps between its marks, so its centre is a mean and needn't be a level. Weight in a distant band can pull a mark far out, and the centre too.", "Densities of states are of both spins, and are converged to about 5%, except beside narrow peaks and in dips. Those at the Fermi level are averaged over about 0.1 eV, so beside a steep edge they take in its tail.", "The rest of the states lies in shells that aren't named, such as most elements' outer s, or in no orbital, as between the atoms. Most metals' empty p shells aren't projected on, so their neighbours' counts and shares take in part of that weight."], "caution": "The crystal's structure or ground state is in some doubt; see the notes after the results.", "structure": {"cell": {"a": 3.379, "c": 12.022}, "sites": [["Ni", "2g", 0, 0.5, 0.118], ["Pd", "2g", 0, 0.5, 0.6319], ["S", "1a", 0, 0, 0], ["S", "1d", 0, 0, 0.5], ["S", "2e", 0, 0, 0.2349]], "relaxed_in": "r²SCAN", "starting_structure": "a calculated one, made by putting other elements into a structure from the Materials Project or the Crystallography Open Database and relaxing it with the learned potential PET-OMat"}, "values": {"filled_shells": {"Ni 3d": {"electrons_per_atom": 8.7, "centre_eV": -1.52, "lower_mark_eV": -4.0, "upper_mark_eV": -0.5}, "Pd 4d": {"electrons_per_atom": 8.9, "centre_eV": -2.88, "lower_mark_eV": -5.6, "upper_mark_eV": -1.2}, "S 3p": {"electrons_per_atom": 4.5, "centre_eV": -4.13, "lower_mark_eV": -6.4, "upper_mark_eV": -1.0}}, "states_at_the_fermi_level_per_eV_per_atom": 0.12, "mean_states_per_eV_per_atom_in_ranges_from_the_fermi_level": {"−1.5 to 0 eV": 1.37, "−0.3 to 0 eV": 0.56, "0 to 0.3 eV": 0.055, "0 to 1.5 eV": 0.27}, "shares_at_the_fermi_level_percent": {"Ni 3d": 63, "Pd 4d": 16, "S 3p": 12, "the rest": 9}, "states_at_the_fermi_level_per_eV_per_atom_of_its_element": {"Ni 3d": 0.31, "Pd 4d": 0.077, "S 3p": 0.03}}, "ground_state": {"method": "r²SCAN", "program": "our DFT code", "energy_above_hull_meV_per_atom": 42, "magnetic_order": "none"}, "notes_on_the_results": {"notes": ["Within 1.5 eV of the Fermi level the density of states, per eV and atom and averaged over about 0.1 eV, is highest (2.29) at −1.15 eV. It stays above half of that from −2.73 to −0.88 eV, which reaches beyond those 1.5 eV. Within 1.5 eV of the Fermi level it is lowest (0.056) at +0.15 eV.", "The remaining notes are on the crystal's structure and ground state.", "The ground state's bands, in r²SCAN, touch or overlap only slightly, and that functional can close a real gap."]}, "run_times": {"this_property": ["Our DFT code, r²SCAN single point with density of states (8 atoms, 363 k-points, 2,166-point k-mesh for the density of states): 23 s on 16 vCPUs (AMD EPYC)."]}}